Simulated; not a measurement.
{"formula": "BaAgGa", "space_group": "P2_13", "property": "orbital make-up of the electronic states", "method": {"name": "r²SCAN, with Löwdin's projections of the states", "program": "our DFT code", "known_error": "In our tests on 61 crystals, our DFT code and VASP agreed within 0.05 eV on a centre and 1 point on a share nine times in ten, but another choice of orbitals often changes a share by 10 to 60% of itself, and typically moves a centre by 0.1 eV, or by 0.3 for an early metal's d and 0.7 for a metal's p."}, "notes": ["Our DFT code projects the states on free atoms' orbitals, made orthogonal by Löwdin's method, and our own script averages over energy, so counts and shares are approximate.", "A shell's centre is the mean energy of the middle 80% of its filled states, over all its element's atoms, and its marks are the means around their 10% and 90% points. Its count includes its share of the bonds, so a formally empty shell has one too.", "Energies are from the Fermi level, and states are counted down to −12 eV, or −17 for Ba 5p, Ga 4s and Ga 4p. A shell may have gaps between its marks, so its centre is a mean and needn't be a level. Weight in a distant band can pull a mark far out, and the centre too.", "Densities of states are of both spins, and are converged to about 5%, except beside narrow peaks and in dips. Those at the Fermi level are averaged over about 0.1 eV, so beside a steep edge they take in its tail.", "The rest of the states lies in shells that aren't named, such as most elements' outer s, or in no orbital, as between the atoms. Most metals' empty p shells aren't projected on, so their neighbours' counts and shares take in part of that weight.", "The empty d shell of Ba is projected on for the shares, and not for the counts.", "The d shell of Ba is wide enough to take in part of the neighbours' states, so its weight at the Fermi level can be too high.", "These states are calculated without spin–orbit coupling, which would split Ba 5p."], "structure": {"cell": {"a": 7.031}, "sites": [["Ba", "4a", 0.1179, 0.1179, 0.1179], ["Ag", "4a", 0.8394, 0.8394, 0.8394], ["Ga", "4a", 0.4161, 0.4161, 0.4161]], "relaxed_in": "r²SCAN", "starting_structure": "a calculated one from the Alexandria database"}, "values": {"filled_shells": {"Ba 5p": {"electrons_per_atom": 6.0, "centre_eV": -14.07, "lower_mark_eV": -14.3, "upper_mark_eV": -13.9}, "Ag 4d": {"electrons_per_atom": 9.8, "centre_eV": -5.14, "lower_mark_eV": -5.8, "upper_mark_eV": -4.6}, "Ga 4s": {"electrons_per_atom": 1.6, "centre_eV": -6.01, "lower_mark_eV": -7.3, "upper_mark_eV": -2.0}, "Ga 4p": {"electrons_per_atom": 2.9, "centre_eV": -1.59, "lower_mark_eV": -5.3, "upper_mark_eV": -0.3}}, "states_at_the_fermi_level_per_eV_per_atom": 0.24, "mean_states_per_eV_per_atom_in_ranges_from_the_fermi_level": {"−1.5 to 0 eV": 0.59, "−0.3 to 0 eV": 0.58, "0 to 0.3 eV": 0.17, "0 to 1.5 eV": 0.6}, "shares_at_the_fermi_level_percent": {"Ga 4p": 46, "Ba 5d": 41, "Ag 4d": 3, "Ga 4s": 2, "the rest": 8}, "states_at_the_fermi_level_per_eV_per_atom_of_its_element": {"Ba 5d": 0.3, "Ag 4d": 0.025, "Ga 4s": 0.013, "Ga 4p": 0.33}}, "ground_state": {"method": "r²SCAN", "program": "our DFT code", "energy_above_hull_meV_per_atom": 48, "magnetic_order": "none"}, "notes_on_the_results": {"notes": ["Within 1.5 eV of the Fermi level the density of states, per eV and atom and averaged over about 0.1 eV, is highest (0.93) at +0.50 eV. It stays above half of that from +0.33 to +0.62 eV. Within 1.5 eV of the Fermi level it is lowest (0.17) at +0.15 eV."]}, "run_times": {"this_property": ["Our DFT code, r²SCAN single point with density of states, 2 runs (12 atoms, 5×5×5 k-mesh, 10×10×10 k-mesh for the density of states): 53 to 57 s each on 16 vCPUs (Intel Xeon).", "Of these, the runs added for the analysis of the shells (methods run: r²SCAN) used 14 vCPU-minutes.", "Of these, the runs added for the analysis of the Fermi level (methods run: r²SCAN) used 15 vCPU-minutes.", "A calculation may also rest on runs that weren't added for it."]}}